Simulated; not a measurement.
{"formula": "CrMn2CuN", "space_group": "P-4m2", "property": "magnetic moments under pressure", "method": {"name": "r²SCAN, from cells of slightly less and more volume with the shape and atoms relaxed, at 0 K", "program": "dft", "known_error": "In our tests of r²SCAN on three strongly magnetic metals, the net moment's fall with pressure was within 12% of the measured one in two of them, but three times too small in YFe₂, and in 29 crystals whose d ln m/d ln V was 1 or more, another meta-GGA found no magnetic order in half, and typically differed by a factor of two in the rest."}, "notes": ["r²SCAN can give V, Cr or Mn moments that are too large, or that the real metal lacks, and may then make it far too soft. In one test, on ten metals in which a third or more of the atoms were of those elements and had at least 1 μB, three bulk moduli were 24 to 43% below the measured ones, and the rest within 18%.", "The remaining notes are on the crystal's structure and ground state.", "r²SCAN can give a metal moments that are too large, or that the real one lacks, and can choose the wrong order.", "r²SCAN's large moments on Mn made several metals' volumes over 5% too large in our tests."], "caution": "The crystal's structure or ground state is in some doubt; see the notes after the results.", "structure": {"cell": {"a": 3.926, "c": 3.932}, "sites": [["Cr", "1a", 0, 0, 0], ["Mn", "2g", 0, 0.5, 0.4617], ["Cu", "1b", 0.5, 0.5, 0], ["N", "1d", 0, 0, 0.5]], "relaxed_in": "r²SCAN", "starting_structure": "a calculated one from the Alexandria database"}, "values": {"log_moment_slope_with_log_volume": 0.8, "hydrostatic_bulk_modulus_GPa": 129}, "ground_state": {"method": "r²SCAN", "program": "dft", "energy_above_hull_meV_per_atom": 99, "magnetic_order": "antiferromagnetic", "kind_of_order_is_decided_in_this_method": false}, "notes_on_the_results": {"notes": ["With 2% less and more volume (steps of 0.02 in ln V), and the shape and atoms relaxed, in the same magnetic order, the pressure changes by +2.69 and −2.47 GPa, which is a bulk modulus of 129 GPa. Each 1% of volume changes a by 0.35% and c by 0.30%.", "The integral of the spin density's size, which is 2.16 μB per atom, changes by −1.62% when squeezed and by +1.56% when stretched, so d ln m/d ln V is 0.80.", "The remaining notes are on the crystal's structure and ground state.", "The crystal's relaxation began in space group P4/mmm with 5 atoms in the primitive cell, and didn't keep that symmetry.", "The magnetic order is undecided, since the runs disagree on how the lowest states rank."]}, "run_times": {"this_property": ["r²SCAN relaxation in a fixed cell, 5 runs (10 atoms, 810 k-points, spin-polarised): from 8 s (1 step) to 55 s (3 steps) on 16 vCPUs, summing to 2.4 min."]}}